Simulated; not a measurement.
{"formula": "La8CoNiRh2", "space_group": "Cmmm", "property": "electric field gradients and quadrupole couplings", "method": {"name": "r²SCAN", "program": "our DFT code", "known_error": "In our tests on 74 crystals, 83 quadrupole couplings of various elements lay typically 10% from the measured ones, and within 25% four times in five, though small ones can be far off."}, "notes": ["The gradients are for atoms at rest. Vzz is the tensor's principal value of largest size. A coupling is the size of eQVzz/h, for the isotope's tabulated quadrupole moment Q (Stone, IAEA, INDC(NDS)-0833, 2021). A site's number counts its element's sites in the structure's order.", "The gradient at Ni is less sure than the known error says. In our repeats of gradients over 0.3 × 10²¹ V/m² that passed our other checks, our DFT code's and VASP's sizes differed by over a quarter at 17 of 48 sites of Ni and 12 of 44 of Ir, against 4% of all others.", "The remaining notes are on the crystal's structure and ground state.", "r²SCAN puts the magnetic metals Cr, Fe and Co too low in energy beside many of their compounds, so one that has been made can seem unstable, most of all where that element is among its competing phases."], "caution": "Some of these results are doubtful; see the notes after them.", "structure": {"cell": {"a": 9.486, "b": 9.805, "c": 8.366}, "sites": [["La", "4i", 0, 0.3069, 0], ["La", "4j", 0, 0.3094, 0.5], ["La", "8o", 0.1844, 0, 0.243], ["Co", "2a", 0, 0, 0], ["Ni", "2d", 0, 0, 0.5], ["Rh", "4l", 0, 0.5, 0.2506]], "relaxed_in": "r²SCAN", "starting_structure": "a calculated one from the Alexandria database"}, "values": {"sites": {"La1": {"Vzz_1e21_V_per_m2": -6.82, "asymmetry": 0.31, "isotope": "139La", "quadrupole_coupling_size_MHz": 34.0, "highest_NQR_line_MHz": 7.21}, "La2": {"Vzz_1e21_V_per_m2": -6.99, "asymmetry": 0.24, "isotope": "139La", "quadrupole_coupling_size_MHz": 34.8, "highest_NQR_line_MHz": 7.42}, "La3": {"Vzz_1e21_V_per_m2": 1.67, "asymmetry": 0.5, "isotope": "139La", "quadrupole_coupling_size_MHz": 8.32, "highest_NQR_line_MHz": 1.74}, "Co": {"Vzz_1e21_V_per_m2": -8.0, "asymmetry": 0.23, "Vzz_axis": "along b", "isotope": "59Co", "quadrupole_coupling_size_MHz": 81.3, "highest_NQR_line_MHz": 17.3}, "Ni": {"Vzz_1e21_V_per_m2": -6.48, "asymmetry": 0.6, "isotope": "61Ni", "quadrupole_coupling_size_MHz": 25.4, "highest_NQR_line_MHz": 13.4}, "Rh": {"Vzz_1e21_V_per_m2": -10.4, "asymmetry": 0.37}}}, "ground_state": {"method": "r²SCAN", "program": "our DFT code", "energy_above_hull_meV_per_atom": 66, "magnetic_order": "none"}, "notes_on_the_results": {"notes": ["By Löwdin's projections, Co's d orbitals hold 7.99 electrons, and dxy + dx²−y² − (dxz + dyz)/2 − dz² is +0.03, with z along the axis of Vzz. These counts move charge from anions to cations, so they compare only between sites with like neighbours, and to about 0.03 electron. A positive imbalance makes Vzz more positive, but uneven p orbitals, which aren't counted, often outweigh it.", "At La1, La2, La3, Ni and Rh, a coarser mesh of k-points may change the gradient by up to a quarter, or by 0.04 × 10²¹ V/m² where it is small.", "The remaining notes are on the crystal's structure and ground state.", "The crystal's relaxation began in space group P2/m with 12 atoms in the primitive cell, and ended within 0.03 Å of the higher symmetry of space group Cmmm."]}, "run_times": {"this_property": ["Our DFT code, r²SCAN single point with electric field gradients, 2 runs (12 atoms): 25 s (490 k-points) and 44 s (216 k-points) on 16 vCPUs.", "Our DFT code, r²SCAN single point (12 atoms, 240 k-points): 16 s on 16 vCPUs (AMD EPYC).", "Together these used 23 vCPU-minutes."]}}